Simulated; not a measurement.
{"formula": "TlPbLaBr6", "space_group": "P-31c", "property": "relaxed structure and formation energy", "method": {"name": "r²SCAN+rVV10", "program": "dft"}, "notes": ["A learned potential took the relaxation's first steps, and DFT finished it. No distortion of lower symmetry was looked for, except any that an order of spins or orbitals brings, so the crystal may be unstable against one.", "The values with spin–orbit coupling rest on a further run, with no atom moved. All the others leave it out. In our tests on four compounds of Pb, formation energies lay 0.12 eV per atom below measured enthalpies on average without the coupling, and 0.03 below with it.", "The hull is built from a list of measured and predicted phases of these elements, in the same method. Most of those were relaxed by a learned potential and then loosely by DFT, which in a few left the potential's cell as it was.", "Without spin–orbit coupling, which lowers free atoms of Tl, Pb, Bi and Po, the cohesive energy is too high.", "Our list of phases has no other structure of this formula, so none was compared.", "Without spin–orbit coupling, the gap in r²SCAN+rVV10 of a halide of Tl or Pb is typically about 10% too narrow.", "With spin–orbit coupling a gap in r²SCAN+rVV10 is usually too narrow, so it needn't be nearer the real one than the gap without."], "structure": {"cell": {"a": 7.723, "c": 13.459}, "sites": [["Tl", "2b", 0, 0, 0], ["Pb", "2c", "1/3", "2/3", 0.25], ["La", "2d", "2/3", "1/3", 0.25], ["Br", "12i", 0.0072, 0.367, 0.6255]], "relaxed_in": "r²SCAN+rVV10", "before_relaxation": {"source": "a calculated one from the Alexandria database", "space_group": "P-31c", "cell": {"a": 7.799, "c": 14.244}, "sites": [["Tl", "2b", 0, 0, 0], ["Pb", "2c", "1/3", "2/3", 0.25], ["La", "2d", "2/3", "1/3", 0.25], ["Br", "12i", 0.0096, 0.3669, 0.632]]}}, "values": {"formation_energy_eV_per_atom": -1.521, "energy_above_hull_meV_per_atom": 80, "cohesive_energy_eV_per_atom": 3.59, "band_gap_eV": 3.59, "gap_is_direct": true, "least_direct_gap_eV": 3.59, "density_g_per_cm3": 4.92, "volume_Å3_per_atom": 38.63, "magnetic_order": "none", "formation_energy_with_spin_orbit_eV_per_atom": -1.469, "band_gap_with_spin_orbit_eV": 3.08, "least_direct_gap_with_spin_orbit_eV": 3.08, "dimensions_of_bonding": 3, "is_polar": false, "nearest_neighbours_Å": {"La–Br": 2.95, "Pb–Br": 3.02, "Tl–Br": 3.28}, "neighbours": {"Tl": "6 Br at 3.28 Å [TlBr₆ octahedron, angles 84 to 96°]", "Pb": "6 Br at 3.02 Å [PbBr₆ octahedron, angles 82 to 94°]", "La": "6 Br at 2.95 Å [LaBr₆ octahedron, angles 84 to 94°]", "Br": "1 La at 2.95 Å, 1 Pb at 3.02 Å and 1 Tl at 3.28 Å"}, "lowest_mixture_of_other_formulas": [{"formula": "TlPb2Br5", "space_group": "P2_1/c", "share_of_atoms": 0.444, "formation_energy_eV_per_atom": -1.051, "structure_is_from": "the Materials Project"}, {"formula": "LaBr3", "space_group": "P6_3/m", "share_of_atoms": 0.333, "formation_energy_eV_per_atom": -2.301, "structure_is_from": "the Materials Project"}, {"formula": "Tl2LaBr5", "space_group": "Pnma", "share_of_atoms": 0.222, "formation_energy_eV_per_atom": -1.655, "structure_is_from": "Alexandria"}], "energy_above_that_mixture_meV_per_atom": 80}, "notes_on_the_results": {"notes": ["Through its 6 Br, Tl shares corners with 6 Pb and 6 La. Through its 6 Br, Pb shares edges with 3 La, and corners with 6 Tl. Through its 6 Br, La shares edges with 3 Pb, and corners with 6 Tl.", "The formation energy is relative to hcp Tl, fcc Pb, double hcp La and solid Br₂.", "No moments survive from a start with parallel spins.", "The band gap is direct, at Γ."], "on_the_method": {"known_error": "On compounds with a large volume per atom in our tests, it missed measured formation enthalpies by 0.06 eV per atom and volumes by 1.7% on average. Its competing phases and elements may have used any of our builds. Put on one zero, their energies agreed within 0.13 meV per atom in nine of ten, but about one magnetic run in fifty ended in another state."}}, "run_times": {"relaxation_and_ground_state": ["The learned potential PET-MAD, first guess at the structure, which DFT may not use (18 atoms): 17 s on 4 vCPUs (AMD EPYC).", "r²SCAN+rVV10 single point, 2 runs (18 atoms): 18 s (12 k-points) and 46 s (18 k-points, spin-polarised) on 4 vCPUs (Intel Xeon).", "r²SCAN+rVV10 relaxation, 2 runs (18 atoms): 20 s (75 k-points, 2 steps) and 23 s (18 k-points, 7 steps) on 16 vCPUs (Intel Xeon).", "r²SCAN+rVV10 single point with band energies (18 atoms, 18 k-points, bands at 30 k-points): 20 s on 16 vCPUs (Intel Xeon).", "r²SCAN+rVV10 single point with band energies (18 atoms, 18 k-points, bands at 3 k-points): 24 s on 4 vCPUs (Intel Xeon).", "r²SCAN+rVV10+SOC single point with band energies, 2 runs (18 atoms, 12 k-points): 25 s (bands at 8 k-points) and 26 s (with a search for the band edges over many further k-points) on 16 vCPUs (Intel Xeon).", "Together these used 37 vCPU-minutes."]}}